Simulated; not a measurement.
{"formula": "TaWMn4", "space_group": "P-3m1", "property": "vacancy", "of": {"defect": "W vacancy", "ends_as": "Mn on W's site beside a vacancy of Mn", "charge": 0}, "method": {"name": "r²SCAN supercell, relaxed in a fixed cell", "program": "dft", "known_error": "In 25 pure metals the vacancy's energy was 0.3 eV from the measured one on average and up to 1.1 eV off; no alloy or metallic compound was checked, and of magnetic compounds only two oxides, whose O vacancies were 0.3 and 0.9 eV too high."}, "notes": ["It is in an antiferromagnetic supercell of 48 atoms that repeats every 9.3 Å.", "In the compound the chemical potential of W is at most its element's, and wherever it is lower, the vacancy costs less by as much.", "The values leave out spin–orbit coupling.", "The remaining notes are on the crystal's structure and ground state.", "A non-collinear magnetic order, of which none was calculated, may be lower.", "r²SCAN can give a metal moments that are too large, or that the real one lacks, and can choose the wrong order."], "caution": "The crystal's structure or ground state is in some doubt; see the notes after the results.", "structure": {"cell": {"a": 4.923, "c": 7.877}, "sites": [["Ta", "2d", "1/3", "2/3", 0.0749], ["W", "2d", "1/3", "2/3", 0.4356], ["Mn", "1a", 0, 0, 0], ["Mn", "1b", 0, 0, 0.5], ["Mn", "6i", 0.1726, 0.8274, 0.7476]], "relaxed_in": "r²SCAN", "starting_structure": "a guess, made by putting other elements into another crystal's structure, and relaxing or resizing it with learned potentials"}, "values": {"formation_energy_with_its_atom_put_in_its_element_eV": 2.49, "the_same_with_no_atom_moved_eV": 3.57, "element_as": "bcc W (space group Im-3m)", "change_of_net_moment_muB": 0.3}, "ground_state": {"method": "r²SCAN", "program": "dft", "energy_above_hull_meV_per_atom": 59, "magnetic_order": "antiferromagnetic"}, "notes_on_the_results": {"notes": ["Relaxing moves the nearest atoms: 12 Mn by between 2.75 Å inwards and 0.01 Å outwards; 1 Ta by 0.02 Å outwards; 3 W by 0.03 to 0.15 Å outwards. One Mn atom moves into the empty site and leaves its own, so the defect is an antisite beside a vacancy of Mn. The distances that shorten by 0.4 Å or more, to under 3.6 Å, are 1 Mn–Ta from 5.48 to 2.92 Å, 1 Mn–W from 4.36 to 2.96 Å, 4 Mn–Mn from 4.17 to 2.87 Å, 2 Mn–Mn from 5.36 to 2.88 Å and 2 Mn–Mn from 4.79 to 2.88 Å.", "A learned potential (PET-OMat) gave DFT its first guess. It also pushed the atoms around this vacancy to look for other minima, and the lowest that it reached in that way led DFT to the form that counts. Such a search can miss a still lower one. Also relaxed: the same site from its first guess, 0.94 eV higher (its largest move is Mn's 0.08 Å). That comparison is only on the relaxation's coarser k-points.", "The remaining notes are on the crystal's structure and ground state.", "In its magnetic order, a distortion strains the crystal by up to 0.8% and shifts atoms by up to 0.06 Å, which is averaged out in the structure that is given."]}, "run_times": {"this_property": ["The learned potential PET-OMat, relaxations of a supercell with a vacancy (47 atoms, 1 defect position): 33 s on 16 vCPUs (AMD EPYC).", "r²SCAN relaxation in a fixed cell, 3 runs (3×3×3 k-mesh, spin-polarised): from 2.0 min (47 atoms, 5 steps) to 3.4 min (47 atoms, 6 steps) on 16 vCPUs (Intel Xeon), summing to 8.3 min.", "r²SCAN single point, 4 runs (spin-polarised): from 13 s (24 atoms, 54 k-points) to 7.2 min (47 atoms, 245 k-points) on 16 vCPUs, summing to 9.8 min.", "Together these used 5.0 vCPU-hours.", "Its runs, timed or not, include those on the perfect crystal, but not any shared ones behind its element's energy."]}}